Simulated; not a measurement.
{"formula": "LiCaP", "space_group": "Pnma", "property": "orbital make-up of the electronic states", "method": {"name": "r²SCAN, with Löwdin's projections of the states", "program": "our DFT code", "known_error": "In our tests on 61 crystals, our DFT code and VASP agreed within 0.05 eV on a centre and 1 point on a share nine times in ten, but another choice of orbitals often changes a share by 10 to 60% of itself, and typically moves a centre by 0.1 eV, or by 0.3 for an early metal's d and 0.7 for a metal's p."}, "notes": ["Our DFT code projects the states on free atoms' orbitals, made orthogonal by Löwdin's method, and our own script averages over energy, so counts and shares are approximate.", "A shell's centre is the mean energy of the middle 80% of its filled states, over all its element's atoms, and its marks are the means around their 10% and 90% points. Its count includes its share of the bonds, so a formally empty shell has one too.", "Energies are from the valence-band top, and states are counted down to −17 eV. A shell may have gaps between its marks, so its centre is a mean and needn't be a level. Weight in a distant band can pull a mark far out, and the centre too.", "The shares of the highest filled and the lowest empty state are means over any states that are degenerate with them. Those within 0.3 eV can differ, since a flatter band nearby can outweigh that state.", "The rest of the states lies in shells that aren't named, such as most elements' outer s, or in no orbital, as between the atoms. Most metals' empty p shells aren't projected on, so their neighbours' counts and shares take in part of that weight.", "The empty d shell of Ca is projected on for the shares, and not for the counts.", "The d shell of Ca is wide enough to take in part of the neighbours' states, so its weight in the filled states can be too high.", "The remaining notes are on the crystal's structure and ground state.", "The gap in r²SCAN is typically 20 to 30% too narrow, by our tests."], "caution": "The crystal's structure or ground state is in some doubt; see the notes after the results.", "values": {"filled_shells": {"P 3p": {"electrons_per_atom": 5.0, "centre_eV": -1.7, "lower_mark_eV": -2.9, "upper_mark_eV": -0.8}}, "shares_within_0.3_eV_of_the_valence_band_top_percent": {"P 3p": 87, "Ca 3d": 10, "the rest": 3}, "shares_within_0.3_eV_of_the_conduction_band_bottom_percent": {"Ca 3d": 77, "P 3p": 2, "the rest": 21}, "shares_of_the_highest_filled_state_percent": {"P 3p": 91, "Ca 3d": 6, "the rest": 2}, "shares_of_the_lowest_empty_state_percent": {"Ca 3d": 79, "the rest": 21}}, "structure": {"cell": {"a": 7.057, "b": 4.191, "c": 7.711}, "sites": [["Li", "4c", 0.1465, 0.25, 0.0677], ["Ca", "4c", 0.0151, 0.25, 0.6967], ["P", "4c", 0.2688, 0.25, 0.3971]], "relaxed_in": "r²SCAN", "starting_structure": "a calculated one from the Materials Project"}, "ground_state": {"method": "r²SCAN", "program": "our DFT code", "energy_above_hull_meV_per_atom": 0, "magnetic_order": "none"}, "notes_on_the_results": {"notes": ["The remaining notes are on the crystal's structure and ground state.", "Only estimates put some other structures of this formula higher, so one may still be lower. They rest partly on a stored DFT result in our DFT code's r²SCAN+rVV10, shifted by a fit to the scale of our DFT code's r²SCAN, and partly on a structure that a learned potential relaxed, and DFT didn't."]}, "run_times": {"this_property": ["Our DFT code, r²SCAN single point with density of states, 2 runs (12 atoms, 96 k-points, 832-point k-mesh for the density of states): 19 to 29 s each on 16 vCPUs (Intel Xeon).", "Of these, the runs added for the analysis of the shells (methods run: r²SCAN) used 7.7 vCPU-minutes.", "Of these, the runs added for the analysis of the band edges (methods run: r²SCAN) used 5.1 vCPU-minutes.", "A calculation may also rest on runs that weren't added for it."]}}